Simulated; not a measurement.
{"formula": "FeB", "space_group": "Pnma", "property": "the elastic constants, and the bulk, shear and Young's moduli", "method": {"name": "small strains, starting from the crystal as relaxed in revTPSS", "program": "VASP 6.6.1", "run_in": "revTPSS", "as_run": ["VASP strained the relaxed crystal, in revTPSS."], "in_general": "The cell is strained slightly along each independent direction, its atoms are relaxed, and the elastic constants are read from the stresses, in the ground state's own method and magnetic order. The moduli are Hill's means for a dense polycrystal at 0 K. They say how a perfect crystal gives at first, and nothing of when it yields or breaks. Our DFT code, VASP or ABINIT gives the forces and stresses, and our own scripts fit the constants to them. Outside our DFT code they also relax the atoms, and they correct VASP's stress for its cutoff."}, "notes": ["VASP strained the relaxed crystal, in revTPSS."], "values": {"bulk_modulus_in_GPa": 311, "shear_modulus_in_GPa": 156, "Young's_modulus_in_GPa": 402}, "structure": {"cell": {"a": 5.332, "b": 2.926, "c": 3.961}, "sites": [["Fe", "4c", 0.1772, 0.25, 0.1218], ["B", "4c", 0.0357, 0.25, 0.6215]], "relaxed_in": "revTPSS", "starting_structure": "a measured one from the Crystallography Open Database"}, "notes_on_the_results": {"notes": ["Elastic constants in GPa (atoms relaxed under strains of about 2%, x along a and y in the plane of a and b): C₁₁ = 404, C₁₂ = 277, C₁₃ = 198, C₂₂ = 477, C₂₃ = 213, C₃₃ = 559, C₄₄ = 220, C₅₅ = 137, C₆₆ = 230.", "A polycrystal, by Hill's mean: bulk modulus 311 GPa, shear modulus 156 GPa, Young's modulus 402 GPa, Poisson's ratio 0.28."]}, "run_times": {"this_calculation": ["The learned potential PET-OMat, finite-difference Hessian to precondition DFT's relaxation, 7 runs (8 atoms): 12 to 14 s each on 4 vCPUs (AMD EPYC), summing to 95 s.", "VASP, revTPSS relaxation in a fixed cell for the elastic constants, 7 runs (8 atoms, 5,083 k-points, spin-polarised): from 21 min (2 steps) to 2.5 h (10 steps) on 32 vCPUs, summing to 9.7 h.", "Together these used 311 vCPU-hours."]}}